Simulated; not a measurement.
{"material": "amorphous Sr₀.₇Ti₀.₃O₁.₃ on 3C-SiC", "family": "amorphous insulators on silicon, germanium and other cubic channels", "design": {"channel": "3C-SiC", "host": "Sr", "guest": "Ti", "share": 0.3, "nitrogen": 0}, "what": "one periodic stack of amorphous Sr₀.₇Ti₀.₃O₁.₃ and 3C-SiC(001), with two interfaces", "formula": "Sr25Ti11C60O67Si70", "method": "A stack is periodic, with two abrupt interfaces on 3C-SiC(001), and has no native oxide, interlayer, hydrogen or fixed charge. Both of the channel's faces end in Si. The insulator has just enough extra anions to take the electrons of the faces' cut bonds. The insulator was melted and quenched between the faces by the learned potential PET-MAD, with every mass set to 25 u, under restraints that keep the channel whole, its back bonds free of anions, the anions apart and the film unpolarised. Then r²SCAN relaxed it for up to about eight steps at one k-point, with the channel's inner planes held, and lined up the two sides by the potentials at their atoms. The insulator's edges are medians over 6 cells of the glass alone, which PET-MAD quenched and r²SCAN relaxed. They are from PBE0 with 1/ε∞ of exact exchange, in one snapshot of PET-MAD's zero-point and 300 K vibrations. The channel's edges are HSE06's at r²SCAN's lattice, with the valence edge raised as spin–orbit coupling raises r²SCAN's. The code is our DFT code, but for the channel's lattice and spin–orbit shift and the glass's ε∞, which are VASP's.", "check_against_measurements": {"summary": "This method failed its check, against internal photoemission from one group on 12 channels and photoemission from seven groups on silicon. Between channels, a change in the insulator's conduction edge over the channel's valence edge was 0.68 eV off (root mean square), where 0.5 was allowed and predicting no change gives 0.70. A change of insulator was 0.69 eV off for electrons, against 0.64, and 0.87 for holes, against 0.92. Without silica, both were about twice as far off as predicting no change. Against internal photoemission, the conduction edges of insulators other than silica lay 0.5 eV too low on silicon, on average, and 0.5 eV too high on germanium. Barriers for holes were 0.7 eV too high on average, and Al₂O₃'s and HfO₂'s on silicon 0.9 to 2.3 eV too high. Nine of the alloy channels weren't compared, SiGe among them. The channel's gap, which the barrier for electrons subtracts, is unchecked, as are the density, the permittivity and the bonds.", "properties": {}}, "caveats": ["The potential feels no long-range field, and it sets where the ions near the interface end up, and so the interface's dipole. Melting eight pairs again in r²SCAN moved their mean barriers by up to 0.7 eV, and the standard errors leave that out.", "A stack has a gap if r²SCAN gives it over 0.3 eV at its one k-point. The others are averaged in, and the mean is unsound if they are the majority.", "By our own rule, a cell is partly crystallised if its cations' strongest Bragg peak is over half a perfect crystal's. Glassy ones have 0.15 to 0.4 of it, and some lie between.", "The hybrid's gaps of these glasses can miss those of real films by about 2 eV either way. Silica's is 9.9 eV against a measured 8.9 (Afanas'ev and Stesmans, 2000)."], "this_stack": {"electron_barrier_ev": 2.352, "hole_barrier_ev": 0.881, "r2scan_gap_at_one_k_point_ev": 2.307}, "mean_of_all_stacks": {"electron_barrier_ev": 2.856, "hole_barrier_ev": 0.379, "percent_with_a_gap": 100.0}, "partly_crystallised": false, "strongest_bragg_peak_of_the_cations": 0.336, "mean_atom_of_the_channel_faces": {"bonds_to_insulator_anions": 2.0, "bonds_to_insulator_cations": 0.0, "bonds_along_the_face": 0.0, "share_with_under_four_bonds": 0.0}, "largest_force_left_ev_angstrom": 0.206, "quench_ps": 13.8, "structure_from_learned_potential": {"lattice_angstrom": [[8.708, 4.354, 0.0], [-4.354, 8.708, 0.0], [0.0, 0.0, 33.259]], "sites_fractional": [["Si", 0.0171, 0.0025, 0.3941], ["Si", 0.2967, 0.0968, 0.3864], ["Si", 0.2222, 0.407, 0.3891], ["Si", 0.5063, 0.5017, 0.3898], ["Si", 0.377, 0.7914, 0.3879], ["Si", 0.6583, 0.8983, 0.4], ["Si", 0.5732, 0.1987, 0.4003], ["Si", 0.9342, 0.3156, 0.3982], ["Si", 0.797, 0.6007, 0.3918], ["Si", 0.0906, 0.6977, 0.3888], ["C", 0.2549, 0.2527, 0.3576], ["C", 0.3434, 0.945, 0.3566], ["C", 0.4461, 0.6469, 0.3582], ["C", 0.5514, 0.3464, 0.3613], ["C", 0.6415, 0.0523, 0.3646], ["C", 0.7426, 0.7564, 0.3638], ["C", 0.855, 0.4495, 0.3618], ["C", 0.9541, 0.1548, 0.364], ["C", 0.0469, 0.8514, 0.3591], ["C", 0.1532, 0.5517, 0.3583], ["Si", 0.0991, 0.2015, 0.3271], ["Si", 0.1948, 0.8982, 0.3252], ["Si", 0.2996, 0.5996, 0.3251], ["Si", 0.405, 0.3004, 0.3261], ["Si", 0.5002, 0.0002, 0.3273], ["Si", 0.5993, 0.7016, 0.3273], ["Si", 0.7032, 0.3963, 0.3285], ["Si", 0.7976, 0.1013, 0.3308], ["Si", 0.8938, 0.8032, 0.3282], ["Si", 0.0, 0.4995, 0.3267], ["C", 0.15, 0.05, 0.2946], ["C", 0.45, 0.15, 0.2946], ["C", 0.35, 0.45, 0.2946], ["C", 0.65, 0.55, 0.2946], ["C", 0.55, 0.85, 0.2946], ["C", 0.85, 0.95, 0.2946], ["C", 0.75, 0.25, 0.2946], ["C", 0.05, 0.35, 0.2946], ["C", 0.95, 0.65, 0.2946], ["C", 0.25, 0.75, 0.2946], ["Si", 0.0, 0.0, 0.2618], ["Si", 0.3, 0.1, 0.2618], ["Si", 0.2, 0.4, 0.2618], ["Si", 0.5, 0.5, 0.2618], ["Si", 0.4, 0.8, 0.2618], ["Si", 0.7, 0.9, 0.2618], ["Si", 0.6, 0.2, 0.2618], ["Si", 0.9, 0.3, 0.2618], ["Si", 0.8, 0.6, 0.2618], ["Si", 0.1, 0.7, 0.2618], ["C", 0.25, 0.25, 0.2291], ["C", 0.35, 0.95, 0.2291], ["C", 0.45, 0.65, 0.2291], ["C", 0.55, 0.35, 0.2291], ["C", 0.65, 0.05, 0.2291], ["C", 0.75, 0.75, 0.2291], ["C", 0.85, 0.45, 0.2291], ["C", 0.95, 0.15, 0.2291], ["C", 0.05, 0.85, 0.2291], ["C", 0.15, 0.55, 0.2291], ["Si", 0.1, 0.2, 0.1964], ["Si", 0.2, 0.9, 0.1964], ["Si", 0.3, 0.6, 0.1964], ["Si", 0.4, 0.3, 0.1964], ["Si", 0.5, 1.0, 0.1964], ["Si", 0.6, 0.7, 0.1964], ["Si", 0.7, 0.4, 0.1964], ["Si", 0.8, 0.1, 0.1964], ["Si", 0.9, 0.8, 0.1964], ["Si", 1.0, 0.5, 0.1964], ["C", 0.15, 0.05, 0.1636], ["C", 0.45, 0.15, 0.1636], ["C", 0.35, 0.45, 0.1636], ["C", 0.65, 0.55, 0.1636], ["C", 0.55, 0.85, 0.1636], ["C", 0.85, 0.95, 0.1636], ["C", 0.75, 0.25, 0.1636], ["C", 0.05, 0.35, 0.1636], ["C", 0.95, 0.65, 0.1636], ["C", 0.25, 0.75, 0.1636], ["Si", 0.0, 0.0, 0.1309], ["Si", 0.3, 0.1, 0.1309], ["Si", 0.2, 0.4, 0.1309], ["Si", 0.5, 0.5, 0.1309], ["Si", 0.4, 0.8, 0.1309], ["Si", 0.7, 0.9, 0.1309], ["Si", 0.6, 0.2, 0.1309], ["Si", 0.9, 0.3, 0.1309], ["Si", 0.8, 0.6, 0.1309], ["Si", 0.1, 0.7, 0.1309], ["C", 0.25, 0.25, 0.0982], ["C", 0.35, 0.95, 0.0982], ["C", 0.45, 0.65, 0.0982], ["C", 0.55, 0.35, 0.0982], ["C", 0.65, 0.05, 0.0982], ["C", 0.75, 0.75, 0.0982], ["C", 0.85, 0.45, 0.0982], ["C", 0.95, 0.15, 0.0982], ["C", 0.05, 0.85, 0.0982], ["C", 0.15, 0.55, 0.0982], ["Si", 0.0975, 0.202, 0.0659], ["Si", 0.2022, 0.8993, 0.066], ["Si", 0.3035, 0.6023, 0.0641], ["Si", 0.3998, 0.3039, 0.0663], ["Si", 0.4968, 0.0027, 0.0671], ["Si", 0.5958, 0.6991, 0.0637], ["Si", 0.7021, 0.4026, 0.0634], ["Si", 0.8026, 0.1005, 0.0674], ["Si", 0.9001, 0.7964, 0.0664], ["Si", 0.9951, 0.499, 0.0639], ["C", 0.1505, 0.0512, 0.035], ["C", 0.4486, 0.1538, 0.0348], ["C", 0.3513, 0.4496, 0.0311], ["C", 0.6464, 0.5519, 0.0269], ["C", 0.5424, 0.8576, 0.0335], ["C", 0.8538, 0.9507, 0.036], ["C", 0.7562, 0.2442, 0.0329], ["C", 0.0436, 0.3479, 0.0299], ["C", 0.9447, 0.65, 0.0305], ["C", 0.2548, 0.7539, 0.0302], ["Si", 0.0075, 0.9831, 0.0041], ["Si", 0.2934, 0.1189, 0.0037], ["Si", 0.197, 0.405, 0.0008], ["Si", 0.4996, 0.4722, 0.9937], ["Si", 0.395, 0.8363, 0.9954], ["Si", 0.6975, 0.915, 0.0077], ["Si", 0.604, 0.1888, 0.0045], ["Si", 0.9019, 0.2678, 0.9955], ["Si", 0.79, 0.6303, 0.9929], ["Si", 0.1003, 0.6976, 0.0013], ["Ti", 0.074, 0.2361, 0.5412], ["O", 0.4251, 0.5766, 0.5588], ["Sr", 0.0228, 0.9121, 0.5784], ["O", 0.6015, 0.1522, 0.743], ["O", 0.6074, 0.2167, 0.5326], ["O", 0.1516, 0.7841, 0.8634], ["Sr", 0.7839, 0.6462, 0.7377], ["O", 0.8902, 0.6564, 0.8124], ["O", 0.1899, 0.7142, 0.596], ["O", 0.3834, 0.4709, 0.657], ["Sr", 0.3032, 0.6427, 0.9055], ["Ti", 0.8963, 0.4737, 0.8268], ["O", 0.7122, 0.3537, 0.6098], ["O", 0.8096, 0.5769, 0.9488], ["Sr", 0.5613, 0.3562, 0.7874], ["Sr", 0.1297, 0.8776, 0.4787], ["O", 0.3273, 0.8574, 0.5239], ["O", 0.4408, 0.776, 0.9534], ["O", 0.9634, 0.7477, 0.5163], ["Ti", 0.3792, 0.0467, 0.8443], ["O", 0.2335, 0.7465, 0.4145], ["Sr", 0.6689, 0.9477, 0.6057], ["O", 0.8582, 0.3215, 0.9525], ["Sr", 0.6156, 0.5862, 0.6133], ["O", 0.5124, 0.9121, 0.6999], ["O", 0.8384, 0.1053, 0.5815], ["Sr", 0.6164, 0.3228, 0.6786], ["O", 0.0342, 0.9391, 0.7987], ["O", 0.1385, 0.2459, 0.7328], ["O", 0.5451, 0.71, 0.8664], ["Sr", 0.0196, 0.0085, 0.7261], ["O", 0.7323, 0.0803, 0.6674], ["O", 0.337, 0.9872, 0.9774], ["O", 0.5729, 0.6638, 0.7785], ["O", 0.9503, 0.6449, 0.4157], ["O", 0.7243, 0.5729, 0.517], ["O", 0.3279, 0.5756, 0.8214], ["Ti", 0.6644, 0.0082, 0.7129], ["O", 0.8969, 0.3174, 0.5331], ["O", 0.7424, 0.791, 0.9787], ["Sr", 0.6337, 0.8721, 0.9143], ["O", 0.9666, 0.1156, 0.9769], ["O", 0.868, 0.3117, 0.4413], ["O", 0.6942, 0.9515, 0.4433], ["O", 0.1684, 0.0509, 0.4141], ["O", 0.1524, 0.553, 0.9756], ["Sr", 0.7809, 0.8801, 0.8141], ["O", 0.525, 0.0452, 0.874], ["O", 0.2186, 0.8424, 0.717], ["O", 0.503, 0.8336, 0.4165], ["O", 0.0519, 0.9611, 0.6512], ["Ti", 0.7508, 0.2582, 0.565], ["O", 0.5635, 0.3191, 0.9772], ["Sr", 0.4394, 0.6631, 0.7109], ["Sr", 0.8266, 0.1073, 0.4809], ["O", 0.6469, 0.5779, 0.6846], ["O", 0.1986, 0.0851, 0.8656], ["O", 0.0218, 0.5885, 0.726], ["Sr", 0.0856, 0.706, 0.666], ["Ti", 0.351, 0.7458, 0.5676], ["Ti", 0.7864, 0.7384, 0.5347], ["Sr", 0.3626, 0.0519, 0.7457], ["O", 0.0908, 0.3674, 0.4161], ["Sr", 0.9508, 0.2012, 0.6432], ["Ti", 0.459, 0.7074, 0.819], ["Ti", 0.0097, 0.3954, 0.7225], ["O", 0.8557, 0.334, 0.7031], ["O", 0.0536, 0.8438, 0.9778], ["O", 0.7292, 0.406, 0.8409], ["O", 0.2428, 0.2583, 0.9768], ["Sr", 0.2423, 0.4475, 0.5956], ["O", 0.6511, 0.0484, 0.9789], ["O", 0.3696, 0.1918, 0.6795], ["O", 0.0633, 0.0717, 0.516], ["O", 0.1332, 0.2132, 0.5918], ["O", 0.3864, 0.8908, 0.8096], ["O", 0.4573, 0.5173, 0.9495], ["O", 0.9597, 0.3963, 0.7801], ["Sr", 0.9626, 0.4973, 0.4877], ["O", 0.9058, 0.9823, 0.8746], ["O", 0.4555, 0.8263, 0.6066], ["O", 0.1141, 0.4082, 0.6698], ["Sr", 0.1984, 0.3464, 0.8038], ["O", 0.6174, 0.2473, 0.4439], ["Ti", 0.2908, 0.3547, 0.6922], ["Sr", 0.5091, 0.9985, 0.4908], ["Sr", 0.3053, 0.9747, 0.6507], ["O", 0.7939, 0.9029, 0.7404], ["O", 0.8046, 0.7461, 0.5903], ["Sr", 0.1319, 0.7121, 0.7851], ["O", 0.3665, 0.4227, 0.739], ["O", 0.17, 0.3785, 0.5227], ["O", 0.3633, 0.4557, 0.4155], ["O", 0.0324, 0.4095, 0.8595], ["O", 0.9464, 0.951, 0.4336], ["O", 0.648, 0.5518, 0.4156], ["O", 0.4229, 0.1305, 0.4158], ["Sr", 0.537, 0.4306, 0.4962], ["Sr", 0.0053, 0.2111, 0.9037], ["O", 0.3909, 0.1887, 0.8096], ["Ti", 0.0732, 0.9418, 0.8525], ["Sr", 0.6702, 0.4312, 0.9127], ["O", 0.6866, 0.8945, 0.5289]]}, "structure_after_r2scan": {"lattice_angstrom": [[8.708, 4.354, 0.0], [-4.354, 8.708, 0.0], [0.0, 0.0, 33.259]], "sites_fractional": [["Si", 0.0214, 0.9981, 0.3948], ["Si", 0.2997, 0.098, 0.3868], ["Si", 0.2236, 0.4061, 0.3888], ["Si", 0.5072, 0.5011, 0.3901], ["Si", 0.381, 0.7924, 0.3879], ["Si", 0.662, 0.8973, 0.4007], ["Si", 0.5762, 0.1979, 0.3999], ["Si", 0.9351, 0.3154, 0.3987], ["Si", 0.7991, 0.5999, 0.3921], ["Si", 0.0924, 0.6965, 0.3885], ["C", 0.2558, 0.2523, 0.3574], ["C", 0.3452, 0.9455, 0.3567], ["C", 0.4478, 0.6471, 0.3583], ["C", 0.5525, 0.3465, 0.3612], ["C", 0.6434, 0.0507, 0.3649], ["C", 0.7443, 0.7556, 0.3639], ["C", 0.8559, 0.4484, 0.362], ["C", 0.9544, 0.1526, 0.3649], ["C", 0.049, 0.8503, 0.3588], ["C", 0.1543, 0.5507, 0.358], ["Si", 0.0995, 0.201, 0.3276], ["Si", 0.1965, 0.8986, 0.3254], ["Si", 0.3007, 0.5998, 0.3254], ["Si", 0.4056, 0.3005, 0.3263], ["Si", 0.5014, 0.0002, 0.3276], ["Si", 0.6004, 0.7017, 0.3276], ["Si", 0.7036, 0.3963, 0.3287], ["Si", 0.7985, 0.1005, 0.3312], ["Si", 0.895, 0.803, 0.3284], ["Si", 0.0006, 0.4992, 0.327], ["C", 0.15, 0.05, 0.2946], ["C", 0.45, 0.15, 0.2946], ["C", 0.35, 0.45, 0.2946], ["C", 0.65, 0.55, 0.2946], ["C", 0.55, 0.85, 0.2946], ["C", 0.85, 0.95, 0.2946], ["C", 0.75, 0.25, 0.2946], ["C", 0.05, 0.35, 0.2946], ["C", 0.95, 0.65, 0.2946], ["C", 0.25, 0.75, 0.2946], ["Si", 0.0, 0.0, 0.2618], ["Si", 0.3, 0.1, 0.2618], ["Si", 0.2, 0.4, 0.2618], ["Si", 0.5, 0.5, 0.2618], ["Si", 0.4, 0.8, 0.2618], ["Si", 0.7, 0.9, 0.2618], ["Si", 0.6, 0.2, 0.2618], ["Si", 0.9, 0.3, 0.2618], ["Si", 0.8, 0.6, 0.2618], ["Si", 0.1, 0.7, 0.2618], ["C", 0.25, 0.25, 0.2291], ["C", 0.35, 0.95, 0.2291], ["C", 0.45, 0.65, 0.2291], ["C", 0.55, 0.35, 0.2291], ["C", 0.65, 0.05, 0.2291], ["C", 0.75, 0.75, 0.2291], ["C", 0.85, 0.45, 0.2291], ["C", 0.95, 0.15, 0.2291], ["C", 0.05, 0.85, 0.2291], ["C", 0.15, 0.55, 0.2291], ["Si", 0.1, 0.2, 0.1964], ["Si", 0.2, 0.9, 0.1964], ["Si", 0.3, 0.6, 0.1964], ["Si", 0.4, 0.3, 0.1964], ["Si", 0.5, 1.0, 0.1964], ["Si", 0.6, 0.7, 0.1964], ["Si", 0.7, 0.4, 0.1964], ["Si", 0.8, 0.1, 0.1964], ["Si", 0.9, 0.8, 0.1964], ["Si", 1.0, 0.5, 0.1964], ["C", 0.15, 0.05, 0.1636], ["C", 0.45, 0.15, 0.1636], ["C", 0.35, 0.45, 0.1636], ["C", 0.65, 0.55, 0.1636], ["C", 0.55, 0.85, 0.1636], ["C", 0.85, 0.95, 0.1636], ["C", 0.75, 0.25, 0.1636], ["C", 0.05, 0.35, 0.1636], ["C", 0.95, 0.65, 0.1636], ["C", 0.25, 0.75, 0.1636], ["Si", 0.0, 0.0, 0.1309], ["Si", 0.3, 0.1, 0.1309], ["Si", 0.2, 0.4, 0.1309], ["Si", 0.5, 0.5, 0.1309], ["Si", 0.4, 0.8, 0.1309], ["Si", 0.7, 0.9, 0.1309], ["Si", 0.6, 0.2, 0.1309], ["Si", 0.9, 0.3, 0.1309], ["Si", 0.8, 0.6, 0.1309], ["Si", 0.1, 0.7, 0.1309], ["C", 0.25, 0.25, 0.0982], ["C", 0.35, 0.95, 0.0982], ["C", 0.45, 0.65, 0.0982], ["C", 0.55, 0.35, 0.0982], ["C", 0.65, 0.05, 0.0982], ["C", 0.75, 0.75, 0.0982], ["C", 0.85, 0.45, 0.0982], ["C", 0.95, 0.15, 0.0982], ["C", 0.05, 0.85, 0.0982], ["C", 0.15, 0.55, 0.0982], ["Si", 0.0978, 0.201, 0.0659], ["Si", 0.2017, 0.8998, 0.066], ["Si", 0.3036, 0.6021, 0.064], ["Si", 0.4004, 0.3037, 0.0661], ["Si", 0.4965, 0.0012, 0.0666], ["Si", 0.5959, 0.6993, 0.0634], ["Si", 0.7026, 0.4015, 0.0634], ["Si", 0.803, 0.1001, 0.0671], ["Si", 0.8994, 0.7962, 0.0659], ["Si", 0.9956, 0.4982, 0.0639], ["C", 0.15, 0.0509, 0.0349], ["C", 0.4485, 0.1534, 0.0351], ["C", 0.3532, 0.4501, 0.0309], ["C", 0.6478, 0.5499, 0.0276], ["C", 0.5408, 0.8558, 0.0326], ["C", 0.8527, 0.9501, 0.0358], ["C", 0.7572, 0.2445, 0.0329], ["C", 0.0452, 0.3468, 0.0308], ["C", 0.9443, 0.6475, 0.0301], ["C", 0.2522, 0.7538, 0.0312], ["Si", 0.0064, 0.9833, 0.0039], ["Si", 0.294, 0.1179, 0.0037], ["Si", 0.1977, 0.4036, 0.0017], ["Si", 0.5051, 0.4722, 0.9937], ["Si", 0.3873, 0.8335, 0.9953], ["Si", 0.6964, 0.9154, 0.0066], ["Si", 0.6043, 0.1877, 0.0049], ["Si", 0.9058, 0.2686, 0.996], ["Si", 0.7884, 0.6254, 0.9933], ["Si", 0.1005, 0.6976, 0.0016], ["Ti", 0.1126, 0.2227, 0.5384], ["O", 0.461, 0.5394, 0.5613], ["Sr", 0.0976, 0.9083, 0.5754], ["O", 0.6893, 0.091, 0.7494], ["O", 0.6499, 0.1842, 0.5339], ["O", 0.2116, 0.7619, 0.8588], ["Sr", 0.8416, 0.6058, 0.7457], ["O", 0.9384, 0.64, 0.8198], ["O", 0.2333, 0.6785, 0.6029], ["O", 0.4512, 0.4054, 0.6584], ["Sr", 0.2865, 0.5918, 0.9043], ["Ti", 0.9798, 0.4614, 0.8324], ["O", 0.7649, 0.3099, 0.6135], ["O", 0.7891, 0.5765, 0.9478], ["Sr", 0.6683, 0.3042, 0.7894], ["Sr", 0.1549, 0.8622, 0.4778], ["O", 0.3442, 0.8325, 0.5321], ["O", 0.4096, 0.7629, 0.9533], ["O", 0.0014, 0.7327, 0.5197], ["Ti", 0.4793, 0.0057, 0.8468], ["O", 0.2369, 0.7446, 0.4138], ["Sr", 0.7122, 0.9112, 0.6109], ["O", 0.8751, 0.3313, 0.9531], ["Sr", 0.6546, 0.5401, 0.6184], ["O", 0.5876, 0.8463, 0.7089], ["O", 0.8808, 0.0663, 0.5813], ["Sr", 0.6821, 0.2729, 0.6844], ["O", 0.1045, 0.9444, 0.8005], ["O", 0.217, 0.2309, 0.7391], ["O", 0.5341, 0.5936, 0.8681], ["Sr", 0.0831, 0.0015, 0.7288], ["O", 0.7952, 0.028, 0.6712], ["O", 0.3378, 0.9869, 0.9776], ["O", 0.6312, 0.5799, 0.7845], ["O", 0.953, 0.6426, 0.4154], ["O", 0.77, 0.5467, 0.5224], ["O", 0.3548, 0.5586, 0.7995], ["Ti", 0.7394, 0.9485, 0.7175], ["O", 0.9317, 0.294, 0.5337], ["O", 0.7433, 0.787, 0.9798], ["Sr", 0.6188, 0.7605, 0.9167], ["O", 0.9652, 0.116, 0.9769], ["O", 0.8742, 0.3136, 0.4428], ["O", 0.7041, 0.9441, 0.4444], ["O", 0.1712, 0.0514, 0.4139], ["O", 0.1524, 0.5509, 0.9767], ["Sr", 0.8562, 0.8886, 0.8219], ["O", 0.6272, 0.9726, 0.8757], ["O", 0.2731, 0.8395, 0.7261], ["O", 0.5059, 0.8338, 0.4172], ["O", 0.1015, 0.9289, 0.6502], ["Ti", 0.7947, 0.2213, 0.567], ["O", 0.5641, 0.3171, 0.9774], ["Sr", 0.4985, 0.5921, 0.7176], ["Sr", 0.85, 0.1019, 0.4792], ["O", 0.7133, 0.5302, 0.689], ["O", 0.3035, 0.0539, 0.8663], ["O", 0.0685, 0.5578, 0.7173], ["Sr", 0.0411, 0.6862, 0.654], ["Ti", 0.3889, 0.7074, 0.5724], ["Ti", 0.8308, 0.709, 0.5418], ["Sr", 0.4417, 0.0079, 0.7509], ["O", 0.0928, 0.3666, 0.416], ["Sr", 0.0006, 0.1621, 0.6434], ["Ti", 0.5018, 0.6499, 0.8172], ["Ti", 0.0798, 0.3676, 0.722], ["O", 0.9302, 0.2758, 0.7093], ["O", 0.0526, 0.8427, 0.9785], ["O", 0.8342, 0.3575, 0.85], ["O", 0.2435, 0.2584, 0.9772], ["Sr", 0.2881, 0.4079, 0.6025], ["O", 0.6511, 0.0498, 0.9794], ["O", 0.4238, 0.1217, 0.6818], ["O", 0.1001, 0.0617, 0.5116], ["O", 0.1694, 0.1857, 0.5885], ["O", 0.4805, 0.849, 0.8127], ["O", 0.4778, 0.5215, 0.949], ["O", 0.0388, 0.3982, 0.7834], ["Sr", 0.9959, 0.4824, 0.4881], ["O", 0.9987, 0.9873, 0.8759], ["O", 0.5048, 0.7754, 0.6106], ["O", 0.1792, 0.3464, 0.6712], ["Sr", 0.2826, 0.3156, 0.8055], ["O", 0.629, 0.2435, 0.4428], ["Ti", 0.3605, 0.2881, 0.6951], ["Sr", 0.5399, 0.9634, 0.4993], ["Sr", 0.349, 0.8928, 0.6601], ["O", 0.8784, 0.8531, 0.7439], ["O", 0.856, 0.7087, 0.598], ["Sr", 0.1674, 0.7029, 0.7799], ["O", 0.473, 0.3419, 0.7377], ["O", 0.2046, 0.367, 0.5207], ["O", 0.3634, 0.4555, 0.4149], ["O", 0.1264, 0.4136, 0.865], ["O", 0.9595, 0.9381, 0.4347], ["O", 0.65, 0.551, 0.4157], ["O", 0.426, 0.1343, 0.4155], ["Sr", 0.5799, 0.4074, 0.4991], ["Sr", 0.0173, 0.2148, 0.9031], ["O", 0.4956, 0.156, 0.8154], ["Ti", 0.1593, 0.9347, 0.8531], ["Sr", 0.679, 0.4051, 0.9105], ["O", 0.7123, 0.8498, 0.5362]]}, "definitions": "The barrier for holes is the channel's valence edge less the insulator's, and that for electrons is the insulator's conduction edge less the channel's. By our own rule, the glass's valence edge passes over one filled level for every 20 anions, which in oxides usually puts it 0.2 to 0.7 eV under the highest, and with nitrogen can put it further. Its conduction edge passes over up to as many empty levels that are spread over fewer than ten atoms.", "run_times": ["r²SCAN and HSE06 on the channel's crystal in our DFT code (8 atoms): 9 s on 16 vCPUs (AMD EPYC).", "melt, quench and vibrations of the glass with PET-MAD, 6 runs (101 atoms): 1,499 to 1,997 s each on 4 vCPUs (AMD EPYC).", "r²SCAN relaxation of the glass in our DFT code, 6 runs (101 atoms): 167 to 757 s each on 16 vCPUs (AMD EPYC, Intel Xeon).", "levels of the glass in our DFT code, once with HSE06 and twice with dielectric-dependent PBE0, 6 runs (101 atoms): 287 to 1,269 s each on 16 vCPUs (AMD EPYC, Intel Xeon).", "melt and quench of the insulator on the channel with PET-MAD, 10 runs (233 atoms): 551 to 1,121 s each on 16 vCPUs (AMD EPYC, Intel Xeon).", "r²SCAN relaxation of the stack in our DFT code, 10 runs (233 atoms): 143 to 611 s each on 16 vCPUs (AMD EPYC, Intel Xeon)."]}